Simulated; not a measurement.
{"formula": "Dy2O3", "space_group": "Ia-3", "property": "an insulator's quasiparticle gap, as photoemission measures it", "method": {"name": "G₀W₀, starting from the crystal as relaxed in r²SCAN", "program": "dft", "settings": {"start": "r²SCAN"}, "as_run": ["G₀W₀ from r²SCAN, by the DFT code, on the structure that r²SCAN relaxed in the DFT code, with the screening's full dependence on frequency and without spin–orbit coupling or phonons."], "by_quantity": ["band gap, least direct gap: G₀W₀ from r²SCAN"], "in_general": "One step of many-body perturbation theory corrects a starting functional's band edges for screened exchange and correlation. Excitons, phonons and spin–orbit coupling, which usually lower absorption edges, are left out. Started from r²SCAN it averaged 0.1 eV above 24 simple solids' measured gaps, and started from HSE06 0.3, scattering by 0.2. From r²SCAN, shallow filled d levels left gaps too narrow, by 1.4 eV in CuCl and 0.5 in ZnO, probably partly because our basis is incomplete. The DFT code calculates the quasiparticle levels. Our own scripts extrapolate them in plane waves and k-points, interpolate the corrections onto the crystal's denser bands, and for heavy atoms may estimate spin–orbit coupling from its effect in r²SCAN.", "caveats": ["Our PAW files hold the 4f electrons of Dy in the core, as those of a trivalent ion, so its 4f moments and levels are left out unless a method treats that shell by name."]}, "notes": ["G₀W₀ from r²SCAN, by the DFT code, on the structure that r²SCAN relaxed in the DFT code, with the screening's full dependence on frequency and without spin–orbit coupling or phonons.", "The 4f electrons of Dy are held in the core, so this is the gap between the other bands, and any 4f level inside it is missed. There is no harder PAW file with that core, so every run has the usual one for Dy."], "values": {"band_gap_by_G₀W₀_from_r²SCAN_in_eV": 6.07, "least_direct_gap_by_G₀W₀_from_r²SCAN_in_eV": 6.1, "excess_of_the_least_direct_gap_over_the_band_gap_by_G₀W₀_from_r²SCAN_in_eV": 0.03}, "structure": {"cell": {"a": 10.598}, "sites": [["Dy", "8a", 0, 0, 0], ["Dy", "24d", 0.2825, 0, 0.25], ["O", "48e", 0.0986, 0.141, 0.6295]], "relaxed_in": "r²SCAN", "starting_structure": "a calculated one from the Materials Project"}, "notes_on_the_results": {"notes": ["Band gap by G₀W₀: 6.07 eV, indirect, from a point near k = (0.5, 0, 0) to Γ. At their nearest, the two edges' k-points lie 0.30 Å⁻¹ apart. The least direct gap is 6.10 eV, at Γ. Other k-points, in another valley or along a flat band, lie so near an edge in energy that whether the gap is direct is too close to tell. Taken at face value, the valence band is 0.03 eV lower at Γ than at a point near k = (0.5, 0, 0). Here k is in the reciprocal axes of the conventional cell.", "In r²SCAN, G₀W₀'s two edge states lie 4.50 eV apart. With bare exact exchange in place of r²SCAN's exchange and correlation they would lie 13.5 eV apart, so screening takes back 7.4 eV. The quasiparticles' weights Z are 0.77 at the top and 0.85 at the bottom.", "Convergence: 8 k-points, with the screening and the empty bands cut off at 100 eV, give an unconverged 5.49 eV. Extrapolating the mesh, from 2 and 8 points, changes that by +0.01 eV. Extrapolating the basis, by runs with harder PAW files and cutoffs of up to 260 eV on a coarser mesh, and by a remainder that is fitted to higher cutoffs in small cells, changes it by +0.58 eV. The numerical error is about ±0.09 eV, mostly from the basis."], "on_the_method": {"caveats": ["The numerical error is about ±0.09 eV, mostly from the basis."], "uncertainty_of_the_calculation": {"band gap": "0.09 eV"}}}, "run_times": {"this_calculation": ["G₀W₀@r²SCAN quasiparticle energies with their ground state, 3 runs (40 atoms): from 35 s (1 k-point, 1,511 bands, 100 eV screening cutoff) to 87 s (2 k-points, 1,511 bands, 100 eV screening cutoff) on 4 vCPUs (AMD EPYC), summing to 3.3 min.", "G₀W₀@r²SCAN quasiparticle energies with their ground state, 2 runs (40 atoms): 40 s (1 k-point, 3,024 bands, 165 eV screening cutoff) and 51 s (2×2×2 k-mesh, 1,511 bands, 100 eV screening cutoff) on 16 vCPUs (AMD EPYC).", "G₀W₀@r²SCAN quasiparticle energies with their ground state (40 atoms, 1 k-point, 5,826 bands, 260 eV screening cutoff): 1.7 min on 60 vCPUs (AMD EPYC).", "Together these used 2.3 vCPU-hours."]}}